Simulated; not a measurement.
{"formula": "Ni8GaSi2", "space_group": "C2/m", "property": "plasma frequency and Fermi velocity", "method": {"name": "r²SCAN", "program": "The DFT code and BoltzTraP2 26.3.1", "known_error": "In our tests on 28 metals, its plasma frequencies missed the measured ones by 13% in the median and were mostly too high, most of all in the magnets Fe and FeSn, at 1.7 and 2.6 times the measured."}, "notes": ["BoltzTraP2 interpolated the bands from 1334 irreducible k-points. The sums over the Fermi surface are at 300 K, without spin–orbit coupling. The plasma frequency is Drude's, unscreened. All electrons are taken to have one mean free path λ, which isn't calculated. Correlations that make electrons heavier are left out."], "values": {"plasma_frequency_eV": 4.44, "rms_fermi_velocity_1e5_m_per_s": 3.59, "resistivity_times_mean_free_path_1e-16_ohm_m2": 9.73, "lowest_plasma_frequency_eV": 4.23, "highest_plasma_frequency_eV": 4.59, "resistivity_times_mean_free_path_along_best_axis_1e-16_ohm_m2": 8.93, "resistivity_times_mean_free_path_along_worst_axis_1e-16_ohm_m2": 10.2}, "structure": {"cell": {"a": 12.409, "b": 3.615, "c": 5.645, "beta": 109.72}, "sites": [["Ni", "4i", 0.1005, 0, 0.4679], ["Ni", "4i", 0.1773, 0, 0.9258], ["Ni", "4i", 0.3406, 0, 0.7706], ["Ni", "4i", 0.4627, 0, 0.2697], ["Ga", "2a", 0, 0, 0], ["Si", "4i", 0.2895, 0, 0.333]], "relaxed_in": "r²SCAN", "starting_structure": "a calculated one from the Alexandria database"}, "ground_state": {"method": "r²SCAN", "program": "dft", "energy_above_hull_meV_per_atom": 58, "magnetic_order": "none"}, "notes_on_the_results": {"notes": ["The plasma frequency is 4.59 eV at 23° from c, 4.49 at 16° from [101] and 4.23 along b, with a root mean square of 4.44. On their own k-mesh, these sums have 0.63 states per eV and atom at the Fermi level.", "The resistivity times λ is 8.93 × 10⁻¹⁶ Ω m² at 2° from c, 10.1 along b and 10.2 at 2° from the normal to the bc plane, with a harmonic mean of 9.73."]}, "run_times": {"this_property": ["r²SCAN single point with band energies, 6 runs (11 atoms, 432 k-points): from 14 s (bands at 180 k-points) to 25 s (bands at 524 k-points) on 16 vCPUs (AMD EPYC), summing to 2.1 min.", "BoltzTraP2, band interpolation and Boltzmann transport, 3 runs (11 atoms, 8 bands): from 7 s (180 irreducible k-points) to 14 s (1,334 irreducible k-points) on 4 vCPUs (AMD EPYC), summing to 29 s.", "Together these used 35 vCPU-minutes."]}}